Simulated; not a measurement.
{"formula": "KTaH2Cl8", "space_group": "P-1", "property": "orbital make-up of the electronic states", "method": {"name": "r²SCAN+rVV10, with Löwdin's projections of the states", "program": "our DFT code", "known_error": "In our tests on 61 crystals, our DFT code and VASP agreed within 0.05 eV on a centre and 1 point on a share nine times in ten, but another choice of orbitals often changes a share by 10 to 60% of itself, and typically moves a centre by 0.1 eV, or by 0.3 for an early metal's d and 0.7 for a metal's p."}, "notes": ["Our DFT code projects the states on free atoms' orbitals, made orthogonal by Löwdin's method, and our own script averages over energy, so counts and shares are approximate.", "A shell's centre is the mean energy of the middle 80% of its filled states, over all its element's atoms, and its marks are the means around their 10% and 90% points. Its count includes its share of the bonds, so a formally empty shell has one too.", "Energies are from the valence-band top, and states are counted down to −12 eV, or −17 for K 3p, Ta 5d and Cl 3p. A shell may have gaps between its marks, so its centre is a mean and needn't be a level. Weight in a distant band can pull a mark far out, and the centre too.", "The shares of the highest filled and the lowest empty state are means over any states that are degenerate with them. Those within 0.3 eV can differ, since a flatter band nearby can outweigh that state.", "The rest of the states lies in shells that aren't named, such as most elements' outer s, or in no orbital, as between the atoms. Most metals' empty p shells aren't projected on, so their neighbours' counts and shares take in part of that weight.", "These states are calculated without spin–orbit coupling, which would split Ta 5d.", "The remaining notes are on the crystal's structure and ground state.", "The gap of a halide in r²SCAN+rVV10 is typically 25 to 35% too narrow, by our tests."], "structure": {"cell": {"a": 6.2, "b": 6.429, "c": 8.65, "alpha": 116.26, "beta": 93.67, "gamma": 99.36}, "sites": [["K", "1a", 0, 0, 0], ["Ta", "1b", 0, 0, 0.5], ["H", "2i", 0.4515, 0.5225, 0.7937], ["Cl", "2i", 0.0564, 0.7104, 0.2268], ["Cl", "2i", 0.1559, 0.8026, 0.6368], ["Cl", "2i", 0.3524, 0.2306, 0.5306], ["Cl", "2i", 0.5013, 0.7214, 0.9384]], "relaxed_in": "r²SCAN+rVV10", "starting_structure": "a calculated one from the Alexandria database"}, "values": {"filled_shells": {"K 3p": {"electrons_per_atom": 6.0, "centre_eV": -11.39, "lower_mark_eV": -11.4, "upper_mark_eV": -11.3}, "Ta 5d": {"electrons_per_atom": 3.2, "centre_eV": null, "lower_mark_eV": null, "upper_mark_eV": -2.2}, "H 1s": {"electrons_per_atom": 0.4, "centre_eV": -4.86, "lower_mark_eV": -5.1, "upper_mark_eV": -4.3}, "Cl 3p": {"electrons_per_atom": 5.4, "centre_eV": -1.48, "lower_mark_eV": -3.7, "upper_mark_eV": -0.2}}, "shares_within_0.3_eV_of_the_valence_band_top_percent": {"Cl 3p": 99}, "shares_within_0.3_eV_of_the_conduction_band_bottom_percent": {"Ta 5d": 69, "Cl 3p": 26, "H 1s": 1, "the rest": 5}, "shares_of_the_highest_filled_state_percent": {"Cl 3p": 99, "the rest": 1}, "shares_of_the_lowest_empty_state_percent": {"Ta 5d": 70, "Cl 3p": 23, "the rest": 7}}, "ground_state": {"method": "r²SCAN+rVV10", "program": "our DFT code", "energy_above_hull_meV_per_atom": 20, "magnetic_order": "none"}, "notes_on_the_results": {"notes": ["Part of Ta 5d lies far down, among the s bands, which pull its lower mark down to −12.0 eV, and can pull its centre too, which comes out at −3.57 eV, so neither is given as a value.", "The highest energy at which K 3p holds most of the states is −11.33 eV, and the next band begins 6.15 eV above that."]}, "run_times": {"this_property": ["Our DFT code, r²SCAN+rVV10 single point with density of states (12 atoms, 4×4×4 k-mesh, 648-point k-mesh for the density of states): 43 s on 16 vCPUs (Intel Xeon)."]}}